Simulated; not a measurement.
{"formula": "Sr2Pd12P7", "space_group": "P-3", "property": "plasma frequency and Fermi velocity", "method": {"name": "r²SCAN", "program": "The DFT code and BoltzTraP2 26.3.1", "known_error": "In our tests on 28 metals, its plasma frequencies missed the measured ones by 13% in the median and were mostly too high, most of all in the magnets Fe and FeSn, at 1.7 and 2.6 times the measured."}, "notes": ["BoltzTraP2 interpolated the bands from 926 irreducible k-points. The sums over the Fermi surface are at 300 K, without spin–orbit coupling. The plasma frequency is Drude's, unscreened. All electrons are taken to have one mean free path λ, which isn't calculated. Correlations that make electrons heavier are left out."], "values": {"plasma_frequency_eV": 2.54, "rms_fermi_velocity_1e5_m_per_s": 2.69, "resistivity_times_mean_free_path_1e-16_ohm_m2": 22.5, "lowest_plasma_frequency_eV": 2.21, "highest_plasma_frequency_eV": 3.09, "resistivity_times_mean_free_path_along_best_axis_1e-16_ohm_m2": 16.5, "resistivity_times_mean_free_path_along_worst_axis_1e-16_ohm_m2": 27.4}, "structure": {"cell": {"a": 9.765, "c": 4.082}, "sites": [["Sr", "2d", "1/3", "2/3", 0.2491], ["Pd", "6g", 0.0576, 0.4352, 0.7487], ["Pd", "6g", 0.1021, 0.2462, 0.2629], ["P", "1a", 0, 0, 0], ["P", "6g", 0.1119, 0.7036, 0.7473]], "relaxed_in": "r²SCAN", "starting_structure": "a calculated one from the Alexandria database"}, "ground_state": {"method": "r²SCAN", "program": "dft", "energy_above_hull_meV_per_atom": 24, "magnetic_order": "none"}, "notes_on_the_results": {"notes": ["The plasma frequency is 2.21 eV in the ab plane and 3.09 along c, with a root mean square of 2.54. On their own k-mesh, these sums have 0.55 states per eV and atom at the Fermi level.", "The resistivity times λ is 27.4 × 10⁻¹⁶ Ω m² in the ab plane and 16.5 along c, with a harmonic mean of 22.5."]}, "run_times": {"this_property": ["r²SCAN single point with band energies, 8 runs (21 atoms, 160 k-points): from 11 s (bands at 55 k-points) to 83 s (bands at 463 k-points) on 16 vCPUs, summing to 6.2 min.", "BoltzTraP2, band interpolation and Boltzmann transport, 4 runs (21 atoms): from 3 s (8 bands, 55 irreducible k-points) to 6 s (9 bands, 926 irreducible k-points) on 4 vCPUs, summing to 15 s.", "Together these used 1.7 vCPU-hours."]}}